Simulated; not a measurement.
{"formula": "SrPd4B", "space_group": "Pnma", "property": "electric field gradients and quadrupole couplings", "method": {"name": "r²SCAN", "program": "our DFT code", "known_error": "In our tests on 74 crystals, 83 quadrupole couplings of various elements lay typically 10% from the measured ones, and within 25% four times in five, though small ones can be far off."}, "notes": ["The gradients are for atoms at rest. Vzz is the tensor's principal value of largest size. A coupling is the size of eQVzz/h, for the isotope's tabulated quadrupole moment Q (Stone, IAEA, INDC(NDS)-0833, 2021). A site's number counts its element's sites in the structure's order."], "caution": "Some of these results are doubtful; see the notes after them.", "structure": {"cell": {"a": 6.091, "b": 5.53, "c": 11.9}, "sites": [["Sr", "4c", 0.1899, 0.25, 0.1607], ["Pd", "4c", 0.113, 0.25, 0.7336], ["Pd", "4c", 0.4381, 0.25, 0.5586], ["Pd", "8d", 0.1646, 0.5028, 0.4147], ["B", "4c", 0.099, 0.25, 0.5526]], "relaxed_in": "r²SCAN", "starting_structure": "a calculated one from the Materials Project"}, "values": {"sites": {"Sr": {"Vzz_1e21_V_per_m2": -4.62, "asymmetry": 0.83, "isotope": "87Sr", "quadrupole_coupling_size_MHz": 34.1, "highest_NQR_line_MHz": 5.36}, "Pd1": {"Vzz_1e21_V_per_m2": -8.79, "asymmetry": 0.8, "isotope": "105Pd", "quadrupole_coupling_size_MHz": 140, "highest_NQR_line_MHz": 38.3}, "Pd2": {"Vzz_1e21_V_per_m2": -6.05, "asymmetry": 0.12, "isotope": "105Pd", "quadrupole_coupling_size_MHz": 96.5, "highest_NQR_line_MHz": 28.9}, "Pd3": {"Vzz_1e21_V_per_m2": -8.72, "asymmetry": 0.33, "isotope": "105Pd", "quadrupole_coupling_size_MHz": 139, "highest_NQR_line_MHz": 40.9}, "B": {"Vzz_1e21_V_per_m2": -0.65, "asymmetry": 0.59, "Vzz_axis": "at 40° to its shortest bond (to Pd)", "isotope": "11B", "quadrupole_coupling_size_MHz": 0.641, "highest_NQR_line_MHz": 0.339}}}, "ground_state": {"method": "r²SCAN", "program": "our DFT code", "energy_above_hull_meV_per_atom": 0, "magnetic_order": "none"}, "notes_on_the_results": {"notes": ["By Löwdin's projections, B's p orbital along the axis of Vzz holds 0.88 electrons, and the two across it 0.76 each on average. These counts move charge from anions to cations, so they compare only between sites with like neighbours, and to about 0.03 electron. In our tests an imbalance of under 0.2 electron followed the gradient poorly.", "The gradient at Pd1, Pd2 and Pd3 is what is left of large parts that cancel. In our repeats of gradients over 0.3 × 10²¹ V/m² that passed our other checks, our DFT code's and VASP's sizes differed by over a quarter at 3 of 36 sites of Pd and 12 of 55 of Pt.", "At Sr, Pd1, Pd2 and Pd3, a coarser mesh of k-points may change the gradient by up to a quarter, or by 0.04 × 10²¹ V/m² where it is small.", "Where the asymmetry is near 1, Vzz's sign and axis say little."]}, "run_times": {"this_property": ["Our DFT code, r²SCAN single point with electric field gradients, 2 runs (24 atoms): 26 s (216 k-points) and 55 s (504 k-points) on 16 vCPUs (AMD EPYC).", "Our DFT code, r²SCAN single point (24 atoms, 216 k-points): 36 s on 16 vCPUs (AMD EPYC).", "Together these used 31 vCPU-minutes."]}}